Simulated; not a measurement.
{"formula": "ScAl2Ge", "space_group": "P4/mmm", "property": "Bader charges", "method": {"name": "r²SCAN, with Bader's analysis of the density", "program": "our DFT code", "known_error": "In our tests on over 100 crystals, our DFT code's and VASP's mean charges of an element differed by 0.01 e in the median, and by about 0.3 e at most, in perchlorates, where our DFT code's match a calculation with all the electrons."}, "notes": ["A Bader charge is not an oxidation state: in a salt it's usually smaller, and in an alloy it also counts how the atoms share the space.", "Our own script averages the atoms' charges, and gives any maximum of the density on a bond between two like atoms of a non-metal or metalloid to those atoms.", "Electrons between the atoms, as in an electride, count as an atom's unless the density has a maximum there."], "caution": "The crystal's structure or ground state is in some doubt; see the notes after the results.", "structure": {"cell": {"a": 3.995, "c": 4.325}, "sites": [["Sc", "1a", 0, 0, 0], ["Al", "2e", 0, 0.5, 0.5], ["Ge", "1c", 0.5, 0.5, 0]], "relaxed_in": "r²SCAN", "starting_structure": "a calculated one from the Alexandria database"}, "values": {"mean_charges_e": {"Sc": 1.36, "Al": -0.01, "Ge": -1.34}, "mean_basin_volumes_Å3": {"Sc": 11.3, "Al": 17.0, "Ge": 23.7}}, "ground_state": {"method": "r²SCAN", "program": "our DFT code", "energy_above_hull_meV_per_atom": 79, "magnetic_order": "none"}, "notes_on_the_results": {"notes": ["The remaining notes are on the crystal's structure and ground state.", "Another structure of this formula, one from Alexandria in space group I4/mmm, lies 35 meV per atom below the crystal."]}, "run_times": {"this_property": ["Our DFT code, r²SCAN single point with Bader charges (4 atoms, 3,042 k-points): 20 s on 4 vCPUs (Intel Xeon)."]}}